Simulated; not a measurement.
{"formula": "SrMg3Cu", "space_group": "P2_1/m", "property": "electric field gradients and quadrupole couplings", "method": {"name": "r²SCAN", "program": "dft", "known_error": "In our tests on 74 crystals, 83 quadrupole couplings of various elements lay typically 10% from the measured ones, and within 25% four times in five, though small ones can be far off."}, "notes": ["The gradients are for atoms at rest. Vzz is the tensor's principal value of largest size. A coupling is the size of eQVzz/h, for the isotope's tabulated quadrupole moment Q (Stone, IAEA, INDC(NDS)-0833, 2021). A site's number counts its element's sites in the structure's order."], "caution": "Some of these results are doubtful; see the notes after them.", "values": {"sites": {"Sr": {"Vzz_1e21_V_per_m2": -2.14, "asymmetry": 0.23, "isotope": "87Sr", "quadrupole_coupling_size_MHz": 15.8, "highest_NQR_line_MHz": 2.62}, "Mg1": {"Vzz_1e21_V_per_m2": -1.01, "asymmetry": 0.11, "isotope": "25Mg", "quadrupole_coupling_size_MHz": 4.85, "highest_NQR_line_MHz": 1.45}, "Mg2": {"Vzz_1e21_V_per_m2": 0.7, "asymmetry": 0.14, "isotope": "25Mg", "quadrupole_coupling_size_MHz": 3.36, "highest_NQR_line_MHz": 1.01}, "Cu": {"Vzz_1e21_V_per_m2": 3.19, "asymmetry": 0.58, "Vzz_axis": "along a", "isotope": "63Cu", "quadrupole_coupling_size_MHz": 17.0, "highest_NQR_line_MHz": 8.95}}}, "structure": {"cell": {"a": 5.833, "b": 6.132, "c": 7.517, "beta": 113.15}, "sites": [["Sr", "2e", 0.2003, 0.25, 0.13], ["Mg", "2e", 0.6647, 0.25, 0.6207], ["Mg", "4f", 0.2276, 0.0057, 0.7014], ["Cu", "2e", 0.6109, 0.25, 0.9652]], "relaxed_in": "r²SCAN", "starting_structure": "a calculated one from the Alexandria database"}, "ground_state": {"method": "r²SCAN", "program": "dft", "energy_above_hull_meV_per_atom": 83, "magnetic_order": "none"}, "notes_on_the_results": {"notes": ["By Löwdin's projections, Cu's d orbitals hold 9.83 electrons, and dxy + dx²−y² − (dxz + dyz)/2 − dz² is 0.00, with z along the axis of Vzz. These counts move charge from anions to cations, so they compare only between sites with like neighbours, and to about 0.03 electron. A positive imbalance makes Vzz more positive, but uneven p orbitals, which aren't counted, often outweigh it.", "At Sr, Mg1 and Mg2, a coarser mesh of k-points may change the gradient by up to a quarter, or by 0.04 × 10²¹ V/m² where it is small."]}, "run_times": {"this_property": ["r²SCAN single point with electric field gradients, 2 runs (10 atoms): 30 s (756 k-points) and 55 s (1,584 k-points) on 16 vCPUs (Intel Xeon).", "r²SCAN single point (10 atoms, 350 k-points): 24 s on 16 vCPUs (Intel Xeon).", "Together these used 29 vCPU-minutes."]}}